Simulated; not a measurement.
{"formula": "Bi4FeS7", "space_group": "C2/m", "property": "electric field gradients and quadrupole couplings", "method": {"name": "r²SCAN", "program": "dft", "known_error": "In our tests on 74 crystals, none a known magnet or with a U, 83 quadrupole couplings lay typically 10% from the measured ones, but small ones can be far off, and in four salts with nearly degenerate d orbitals Fe's Mössbauer splittings were mostly 1.6 to 3 times too large."}, "notes": ["The gradients are for atoms at rest. Vzz is the tensor's principal value of largest size. A coupling is the size of eQVzz/h, for the isotope's tabulated quadrupole moment Q (Stone, IAEA, INDC(NDS)-0833, 2021, and for Bi arXiv:2503.19488). A site's number counts its element's sites in the structure's order. The gradients are calculated with harder PAW data than usual, which can change the gradients at elements other than Bi by about a tenth.", "Spin–orbit coupling is left out, which can move the gradients at and beside Bi. In our tests it moved some heavy elements' by next to nothing, and Bi's in Bi₂Se₃ by over half.", "The gradients are those of the magnetic state, whose order, uneven filling of the orbitals or slight distortion can give a site a gradient or an asymmetry that the structure's symmetry forbids. Where it makes a site's atoms differ, the largest is given. An NQR line leaves out the hyperfine field of that order, which would split it.", "The remaining notes are on the crystal's structure and ground state.", "r²SCAN's large moments can open a gap in a chalcogenide or pnictide of Fe, Co or Ni that is really a metal, as FeSe is, though a real gap may also be over twice as wide.", "r²SCAN can choose the wrong magnetic order, or give one to a crystal that really has none."], "caution": "Some of these results are doubtful; see the notes after them.", "values": {"sites": {"Bi1": {"Vzz_1e21_V_per_m2": 4.44, "asymmetry": 0.17, "Vzz_axis": "at 27° to its shortest bond (to S)", "isotope": "209Bi", "quadrupole_coupling_size_MHz": 45.3, "highest_NQR_line_MHz": 7.54}, "Bi2": {"Vzz_1e21_V_per_m2": -31.2, "asymmetry": 0.09, "Vzz_axis": "at 12° to its shortest bond (to S)", "isotope": "209Bi", "quadrupole_coupling_size_MHz": 318, "highest_NQR_line_MHz": 53.0}, "Fe": {"Vzz_1e21_V_per_m2": 10.5, "asymmetry": 0.02}, "S1": {"Vzz_1e21_V_per_m2": -11.7, "asymmetry": 0.01, "isotope": "33S", "quadrupole_coupling_size_MHz": 19.6, "highest_NQR_line_MHz": 9.78}, "S2": {"Vzz_1e21_V_per_m2": -4.15, "asymmetry": 0.07, "isotope": "33S", "quadrupole_coupling_size_MHz": 6.97, "highest_NQR_line_MHz": 3.49}, "S3": {"Vzz_1e21_V_per_m2": 1.46, "asymmetry": 0.9, "isotope": "33S", "quadrupole_coupling_size_MHz": 2.45, "highest_NQR_line_MHz": 1.38}, "S4": {"Vzz_1e21_V_per_m2": 5.35, "asymmetry": 0.11, "isotope": "33S", "quadrupole_coupling_size_MHz": 8.98, "highest_NQR_line_MHz": 4.5}}}, "structure": {"cell": {"a": 12.75, "b": 3.985, "c": 11.936, "beta": 104.33}, "sites": [["Bi", "4i", 0.1202, 0, 0.4233], ["Bi", "4i", 0.3175, 0, 0.1563], ["Fe", "2a", 0, 0, 0], ["S", "2d", 0, 0.5, 0.5], ["S", "4i", 0.0306, 0, 0.8103], ["S", "4i", 0.2535, 0, 0.6395], ["S", "4i", 0.3534, 0, 0.9505]], "relaxed_in": "r²SCAN", "starting_structure": "a measured one from the Crystallography Open Database"}, "ground_state": {"method": "r²SCAN", "program": "dft", "energy_above_hull_meV_per_atom": 31, "magnetic_order": "antiferromagnetic"}, "notes_on_the_results": {"notes": ["By Löwdin's projections, Bi1's p orbital along the axis of Vzz holds 0.71 electrons, and the two across it 0.72 each on average; Bi2's p orbital along the axis of Vzz holds 0.77 electrons, and the two across it 0.70 each on average. These counts move charge from anions to cations, so they compare only between sites with like neighbours, and to about 0.03 electron. In our tests an imbalance of under 0.2 electron followed the gradient poorly.", "Where the asymmetry is near 1, Vzz's sign and axis say little."]}, "run_times": {"this_property": ["r²SCAN single point with electric field gradients (24 atoms, 80 k-points, spin-polarised, 800 eV cutoff): 3.4 min on 16 vCPUs (AMD EPYC).", "r²SCAN single point (24 atoms, 80 k-points, spin-polarised): 39 s on 16 vCPUs (AMD EPYC).", "Together these used 64 vCPU-minutes."]}}